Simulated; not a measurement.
{"formula": "BaEu6H2Si3B6O26", "space_group": "P6mm", "property": "dielectric response", "method": {"name": "r²SCAN finite displacements for the vibrations and the Born charges, by forces and Berry phases, and HSE06 perturbation theory for the electronic permittivity, at 0 K, in its magnetic order", "program": "dft", "known_error": "In our tests of this method on magnetic insulators in which HSE06 gave a value, most of them with a U, the electronic permittivity was typically 5% from the measured one (12 crystals, whose mean errors reached 10%), and the static one typically 7% (15, many measured at room temperature, whose mean errors reached 21%), but no tested crystal was molecular or hydrogen-bonded."}, "notes": ["Perturbation theory here doesn't take r²SCAN with spin, so the electronic permittivity is HSE06's, on the same structure. In our tests HSE06's electronic permittivity was 5% below the measured one in MnO, but 20 and 51% above it in two compounds of Eu.", "Harmonic stretches of bonds to H lie several per cent above the real ones.", "The indices and the reflectance, at normal incidence, hold well below the gap and above the vibrations, and the polarisability is by Clausius and Mossotti's relation. A single permittivity is a mean over directions, and the single index and the reflectance follow from the mean electronic permittivity. The principal indices are listed lowest first, and the birefringence is their spread.", "Tensors have x along a and y in the plane of a and b, and a Born tensor is that of the atom at its site's listed position, with a row for each direction of the field. An element's sites are numbered in the structure's order.", "The listed frequencies are harmonic, at Γ and transverse, with each degenerate set given once, and a negative one is imaginary. Stability away from Γ wasn't calculated.", "The remaining notes are on the crystal's structure and ground state.", "r²SCAN puts Eu's filled 4f levels too high, which narrows the gap of a compound of divalent Eu or closes it, and its volume can be 5% too small. It also binds trivalent Eu too weakly, by about 0.6 eV for each Eu atom beyond its usual error, in our test against measurement.", "Beside the open 4f shell of trivalent Ce, Eu or Yb, the gap in r²SCAN usually opens at the 4f levels, and was 4 to 8 times too narrow in our tests on five oxides.", "r²SCAN can choose the wrong magnetic order, or give one to a crystal that really has none."], "caution": "Some of these results are doubtful; see the notes after them.", "values": {"static_permittivity": null, "electronic_permittivity": 3.3, "ionic_permittivity": null, "refractive_index": 1.82, "principal_refractive_indices": [1.787, 1.832, 1.832], "birefringence": 0.046, "reflectance_below_the_gap": 0.084, "electronic_polarisability_Å3_per_formula_unit": 49.6, "static_permittivity_tensor": null, "electronic_permittivity_tensor": [[3.36, 0, 0], [0, 3.36, 0], [0, 0, 3.19]], "born_charges_e": [{"site": "Ba", "mean": 2.81, "tensor": [[3.04, 0, 0], [0, 3.04, 0], [0, 0, 2.35]]}, {"site": "Eu", "mean": 4.13, "tensor": [[4.31, 0.4, -0.11], [0.4, 4.77, 0.06], [-0.37, 0.21, 3.32]]}, {"site": "H", "mean": 0.54, "tensor": [[0.46, 0, 0], [0, 0.46, 0], [0, 0, 0.72]]}, {"site": "Si", "mean": 3.54, "tensor": [[3.65, 0, 0], [0, 3.52, 0], [0, 0, 3.45]]}, {"site": "B", "mean": 2.53, "tensor": [[2.24, 0, 0.36], [0, 2.56, 0], [0.06, 0, 2.79]]}, {"site": "O1", "mean": -1.67, "tensor": [[-1.75, 0, 0], [0, -1.75, 0], [0, 0, -1.5]]}, {"site": "O2", "mean": -2.12, "tensor": [[-1.39, 0, -0.28], [0, -2.71, 0], [-0.05, 0, -2.27]]}, {"site": "O3", "mean": -2.13, "tensor": [[-2.58, 0, -0.29], [0, -1.76, 0], [-0.2, 0, -2.03]]}, {"site": "O4", "mean": -2.18, "tensor": [[-1.92, -0.71, 0.17], [-0.71, -2.74, -0.1], [0.23, -0.13, -1.88]]}, {"site": "O5", "mean": -2.1, "tensor": [[-2.26, 0, 0.66], [0, -2.26, -0.38], [0.39, -0.23, -1.78]]}], "infrared_active_frequencies_cm-1": [72, 83, 100, 139, 145, 180, 184, 226, 231, 248, 269, 289, 314, 328, 358, 367, 394, 422, 424, 460, 507, 537, 624, 663, 730, 737, 767, 796, 816, 877, 889, 930, 933, 1012, 1107, 1131, 3648], "permittivity_that_each_adds": null, "other_optical_frequencies_cm-1": [-48, 54, 91, 111, 122, 130, 148, 164, 164, 176, 213, 221, 228, 256, 265, 287, 320, 338, 343, 357, 374, 391, 394, 406, 428, 447, 454, 477, 526, 589, 601, 605, 605, 648, 698, 704, 737, 821, 855, 879, 889, 934, 963, 1004, 1006, 1049, 1076, 1082, 3647], "highest_polar_longitudinal_frequency_cm-1": 3654}, "structure": {"cell": {"a": 10.789, "c": 4.747}, "sites": [["Ba", "1a", 0, 0, 0.0089], ["Eu", "6e", 0.2156, 0.7844, 0.0136], ["H", "2b", "1/3", "2/3", 0.4401], ["Si", "3c", 0.5, 0, 0.5693], ["B", "6d", 0.2501, 0, 0.4991], ["O", "2b", "1/3", "2/3", 0.2354], ["O", "6d", 0.2614, 0, 0.7959], ["O", "6d", 0.3797, 0, 0.3523], ["O", "6e", 0.1262, 0.8738, 0.378], ["O", "6e", 0.4281, 0.5719, 0.7596]], "relaxed_in": "r²SCAN", "starting_structure": "a measured one from the Crystallography Open Database"}, "ground_state": {"method": "r²SCAN", "program": "dft", "energy_above_hull_meV_per_atom": 0, "magnetic_order": "ferromagnetic", "kind_of_order_is_decided_in_this_method": false}, "notes_on_the_results": {"notes": ["The static permittivity is too unsure to count as a result. A vibration at Γ is imaginary, at 48i cm⁻¹, so in r²SCAN the crystal would distort, unless zero-point motion or heat holds it. The ions' response holds only at a minimum. Moving the atoms along the vibration at 48i cm⁻¹ would lower the space group to P3m1. As calculated, the static permittivity would be 16.0 in the plane of a and b and 8.38 along c, with a mean of 13.5.", "The lowest optical vibration's kinetic energy is 64% O and 31% Eu, and the highest one's 94% H.", "By site, the lowest vibration's kinetic energy is 39% O4, 31% Eu and 19% O3.", "Where the gap without exact exchange is narrow or closed, as it is here, HSE06's electronic permittivity can be far off.", "For comparison, the crystal was relaxed again and calculated wholly in PBEsol, with a U of 8.8 eV on Eu. Its volume there is 1.1% smaller. Its gap on the k-mesh is then 2.80 eV. That gives a mean electronic permittivity of 3.62 and no firm static one, with the lowest vibration at 50i cm⁻¹. That relaxation, and any run in PBEsol with phonons or Berry phases, count in this record's times, but not in its values.", "The remaining notes are on the crystal's structure and ground state.", "Its Eu has a moment of about 6 μB, which marks it as trivalent, or nearly so. The real trivalent ion has no moment in its ground state, since its orbital moment, which is left out here, cancels its spin. r²SCAN also puts its one empty majority-spin 4f level at or just above the Fermi level, which closes any real gap or makes it far too narrow.", "The magnetic order is undecided, since the lowest states are too close to rank with confidence.", "The gap depends on the order: in r²SCAN and on the same k-points, another state, with opposed spins and no net moment, has a gap that is 0.07 eV wider."]}, "run_times": {"this_property": ["r²SCAN finite-difference Γ-point phonons with their ground state (44 atoms, 128 k-points, spin-polarised): 2.3 h on 16 vCPUs (Intel Xeon).", "r²SCAN single point with Berry-phase polarisation, 35 runs (44 atoms, 128 k-points, spin-polarised): 24 s to 7.1 min each on 16 vCPUs, summing to 1.9 h.", "HSE06 single point (44 atoms, 20 k-points, spin-polarised): 4.7 min on 16 vCPUs (Intel Xeon).", "HSE06 DFPT permittivity and Born charges with their ground state (44 atoms, 20 k-points, further k-points of its own for the field's response, spin-polarised): 20 min on 32 vCPUs (Intel Xeon).", "PBEsol+U single point, 2 runs (44 atoms, 45 k-points, spin-polarised): 1.7 min each on 4 vCPUs (Intel Xeon).", "PBEsol+U single point (44 atoms, 128 k-points, spin-polarised): 97 s on 16 vCPUs (Intel Xeon).", "PBEsol+U search for the lowest filling of the orbitals (44 atoms, 12 k-points, spin-polarised, light settings): 12 min on 4 vCPUs (Intel Xeon).", "PBEsol+U relaxation (44 atoms, 45 k-points, spin-polarised, 8 steps): 1.9 min on 16 vCPUs (Intel Xeon).", "PBEsol+U single point with band energies, 2 runs (44 atoms, 128 k-points, spin-polarised): 72 s (bands at 26 k-points) and 1.8 min (bands at 36 k-points) on 16 vCPUs (Intel Xeon).", "PBEsol+U DFPT Γ-point phonons, permittivity and Born charges with their ground state (44 atoms, 54 k-points, 96-point k-mesh for the field's response in a reduced basis, spin-polarised): 68 min on 32 vCPUs (AMD EPYC).", "Together these used 118 vCPU-hours."]}}